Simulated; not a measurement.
{"formula": "SmCoB5O10", "space_group": "P2_1/c", "property": "relaxed structure and formation energy", "method": {"name": "r²SCAN+U (U = 2.3 eV on Co)", "program": "our DFT code", "known_error": "On oxides and halides with a U in our tests, it missed measured formation enthalpies by 0.03 eV per atom and volumes by 1% on average. Its competing phases and elements may have used any of our builds. Put on one zero, their energies agreed within 0.13 meV per atom in nine of ten, but about one magnetic run in fifty ended in another state."}, "notes": ["A learned potential took the relaxation's first steps, and DFT finished it. No distortion of lower symmetry was looked for, except any that an order of spins or orbitals brings, so the crystal may be unstable against one.", "The hull is built from a list of measured and predicted phases of these elements, in the same method. Most of those were relaxed by a learned potential and then loosely by DFT, which in a few left the potential's cell as it was.", "The energies of the metals with a U, and of O₂, F₂ and Cl₂, each have a shift that is fitted to measured formation enthalpies.", "A label such as B1 counts that element's sites, in the structure's order.", "Our list of phases has no other structure of this formula, so none was compared.", "Sm is calculated as trivalent, with its 4f electrons held in the core, so their moment and levels are left out. Its PAW file is pslibrary's, regenerated with an added f projector that was set by agreement with VASP.", "Holding 4f in the core leaves false steps in formation energy from one lanthanide to the next. In our tests against measurement, and relative to La₂O₃, the sesquioxides in plain r²SCAN are bound too weakly by 0.4 eV for each Pr, 0.25 for Nd and 0.1 for Sm, and too strongly by up to 0.1 for Tb to Er and 0.2 for Tm. Gd's and Lu's, with 4f in the valence, are 0.15 and 0.2 too weak on that scale. The steps are smaller in alloys. The energy above the hull mostly cancels these steps. A frozen 4f shell overstates the lanthanides' contraction. In our r²SCAN tests against measured cells, insulators' volumes were typically 2% too large with Pr or Nd and 1 to 2% too small with Dy to Tm, against 0.5% too large with Y, La or Lu. Sm's empty 4f level may really lie below the conduction band, and narrow the gap.", "In our tests on oxides, the gap in r²SCAN with a U missed measured ones by 0.5 eV on average, and was about as often too wide as too narrow.", "r²SCAN+U can choose the wrong magnetic order, or give one to a crystal that really has none."], "caution": "Some of these results are doubtful; see the notes after them.", "values": {"formation_energy_eV_per_atom": -2.768, "energy_above_hull_meV_per_atom": 0, "band_gap_eV": 3.89, "gap_is_direct": true, "least_direct_gap_eV": 3.89, "density_g_per_cm3": 4.56, "volume_Å3_per_atom": 9.07, "magnetic_order_without_4f_moments": "ferromagnetic", "kind_of_order_is_decided_in_this_method": false, "net_moment_without_4f_moments_μB_per_formula_unit": 3.0, "dimensions_of_bonding": 3, "is_polar": false, "nearest_neighbours_Å": {"B–O": 1.34, "Co–O": 2.06, "Sm–O": 2.32}, "neighbours": {"Sm": "10 O at 2.32 to 2.89 Å", "Co": "6 O at 2.06 to 2.27 Å", "B1, B3 and B4": "4 O at 1.44 to 1.50 Å", "B2 and B5": "3 O at 1.34 to 1.39 Å", "O1, O7 and O8": "2 B at 1.36 to 1.50 Å (121 to 122° apart) and 1 Sm at 2.45 to 2.66 Å", "O2": "2 B at 1.47 and 1.49 Å (123° apart) and 2 Sm at 2.56 and 2.65 Å", "O3": "1 B at 1.34 Å and 2 Sm at 2.32 and 2.38 Å", "O4": "2 B at 1.48 Å (121° apart), 1 Co at 2.27 Å and 1 Sm at 2.49 Å", "O5": "2 B at 1.48 and 1.49 Å (123° apart), 1 Co at 2.22 Å and 1 Sm at 2.89 Å", "O6 and O10": "2 B at 1.37 to 1.48 Å (119 to 123° apart) and 1 Co at 2.10 to 2.11 Å", "O9": "1 B at 1.37 Å, 2 Co at 2.06 and 2.10 Å and 1 Sm at 2.48 Å"}, "shortest_distances_of_other_pairs_Å": {"Sm–B": 2.77, "Co–Co": 3.18, "Sm–Co": 3.51, "Sm–Sm": 3.98}, "lowest_mixture_of_other_formulas": [{"formula": "SmB3O6", "space_group": "Pnma", "share_of_atoms": 0.588, "formation_energy_eV_per_atom": -3.075, "structure_is_from": "the Materials Project"}, {"formula": "Co4B6O13", "space_group": "I-43m", "share_of_atoms": 0.271, "formation_energy_eV_per_atom": -2.239, "structure_is_from": "the Materials Project"}, {"formula": "CoB4O7", "space_group": "Pbca", "share_of_atoms": 0.141, "formation_energy_eV_per_atom": -2.457, "structure_is_from": "the Materials Project"}], "energy_above_that_mixture_meV_per_atom": -6}, "measured": ["Measured at an unlisted temperature: a = 8.610 Å, b = 7.580 Å, c = 12.560 Å and β = 131.24° (Kristallografiya 19, 737, 1974; COD 1511536). The relaxed volume is 0.1% larger. In the measured cell, the relaxed fractional coordinates put the farthest atom 0.38 Å from its measured place.", "Measured: volume 9.06 Å³/atom (diffraction)."], "structure": {"cell": {"a": 8.628, "b": 7.605, "c": 12.416, "beta": 130.78}, "sites": [["Sm", "4e", 0.0531, 0.1863, 0.2359], ["Co", "4e", 0.4708, 0.5912, 0.8727], ["B", "4e", 0.0903, 0.6727, 0.6074], ["B", "4e", 0.1545, 0.596, 1.0002], ["B", "4e", 0.2725, 0.0332, 0.0526], ["B", "4e", 0.3489, 0.5787, 0.2621], ["B", "4e", 0.4819, 0.1862, 0.913], ["O", "4e", 0.0273, 0.7243, 0.9857], ["O", "4e", 0.0894, 0.1077, 0.9147], ["O", "4e", 0.1161, 0.5449, 0.8814], ["O", "4e", 0.207, 0.716, 0.2368], ["O", "4e", 0.2273, 0.5232, 0.6442], ["O", "4e", 0.3159, 0.5342, 0.1321], ["O", "4e", 0.3225, 0.6269, 0.5091], ["O", "4e", 0.3185, 0.085, 0.808], ["O", "4e", 0.428, 0.1526, 0.4289], ["O", "4e", 0.4463, 0.1506, 0.1313]], "relaxed_in": "r²SCAN+U (U = 2.3 eV on Co)", "before_relaxation": {"source": "a calculated one from the Materials Project", "space_group": "P2_1/c", "cell": {"a": 8.746, "b": 7.655, "c": 12.549, "beta": 131.1}, "sites": [["Sm", "4e", 0.0551, 0.1865, 0.2376], ["Co", "4e", 0.4724, 0.5927, 0.8731], ["B", "4e", 0.0914, 0.6732, 0.6072], ["B", "4e", 0.1537, 0.5959, 0.9992], ["B", "4e", 0.2719, 0.0331, 0.0528], ["B", "4e", 0.3497, 0.5777, 0.2615], ["B", "4e", 0.4849, 0.1862, 0.9144], ["O", "4e", 0.0279, 0.7247, 0.9851], ["O", "4e", 0.088, 0.1082, 0.9152], ["O", "4e", 0.1124, 0.5448, 0.8795], ["O", "4e", 0.208, 0.715, 0.2366], ["O", "4e", 0.2286, 0.524, 0.6447], ["O", "4e", 0.3152, 0.5331, 0.131], ["O", "4e", 0.3205, 0.6263, 0.508], ["O", "4e", 0.3209, 0.0867, 0.8079], ["O", "4e", 0.4313, 0.1528, 0.4317], ["O", "4e", 0.4462, 0.15, 0.1322]]}}, "notes_on_the_results": {"notes": ["Through its 10 O, Sm shares edges with 2 Sm, 1 Co and 5 B, and corners with 2 Co and 7 B. Through its 6 O, Co shares edges with 1 Sm, 1 Co and 2 B, and corners with 2 Sm and 6 B. Through its 3 to 4 O, each B shares edges with 0 to 2 Sm and 0 to 1 Co, and corners with 1 to 2 Sm, 0 to 2 Co and 2 to 4 B (B–O–B 119 to 123°).", "The formation energy is relative to rhombohedral Sm, Co's fitted energy, α-rhombohedral B and O₂'s fitted energy.", "The SmB₃O₆ in the mixture lies 16 meV per atom below a measured form, which is in space group C2/c (COD 1510947).", "The relaxed crystal is itself among the listed phases, one from the Materials Project, and the Materials Project or the COD lists a sample in its space group.", "The magnetic order is undecided, since the lowest states are too close to rank with confidence.", "Occupations of the d shells' natural orbitals, out of 1 for each spin, with U = 2.3 eV on Co: Co, majority 1.00 × 4, 0.99 and minority 1.00, 0.99, 0.11, 0.08, 0.04.", "The electrons with a U may settle in several states, and this is the lowest that a search found in this cell.", "The band gap is direct, at Γ. Both edges of the gap belong to the minority spin. The conduction bands are as low at the zone-boundary point k = (0.5, 0, −0.5), to within 0.01 eV. Here k is in the reciprocal axes of the conventional cell."]}, "run_times": {"relaxation_and_ground_state": ["The learned potential PET-OMat, first guess at the structure, which DFT may not use (68 atoms): 18 s on 4 vCPUs (AMD EPYC).", "Our DFT code, r²SCAN+U single point, 26 runs: from 9 s (68 atoms, 12 k-points, light settings) to 3.7 min (68 atoms, 75 k-points, spin-polarised) on 16 vCPUs, summing to 24 min.", "Our DFT code, r²SCAN+U search for the lowest filling of the orbitals (68 atoms, 4 k-points, spin-polarised, light settings): 5.6 min on 16 vCPUs (Intel Xeon).", "Our DFT code, r²SCAN+U search for the lowest filling of the orbitals (68 atoms, 4 k-points, spin-polarised, light settings): 1.7 min on 4 vCPUs (Intel Xeon).", "Our DFT code, r²SCAN+U relaxation (68 atoms, 3×3×3 k-mesh, spin-polarised, 7 steps): 62 s on 16 vCPUs (Intel Xeon).", "Our DFT code, r²SCAN+U single point with band energies, 2 runs (68 atoms, 75 k-points, spin-polarised): 87 s (bands at 20 k-points) and 5.8 min (bands at 70 k-points) on 16 vCPUs.", "Together these used 10 vCPU-hours."]}}